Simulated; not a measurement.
{"formula": "LiNb3O8", "space_group": "C2/c", "property": "refractive index and optical absorption", "method": {"name": "r²SCAN by independent particles, moved to HSE06's gap, without excitons, local fields, phonons or spin–orbit coupling", "program": "dft", "known_error": "In our tests on 54 crystals with direct gaps over 1.2 eV, it missed the refractive index measured below the gap by 3% on average, while Abbe numbers were about a quarter too high, and absorption near the edge was often only half the measured."}, "notes": ["The onsets share the error of HSE06's gap. In our tests on 35 oxides of early transition metals to which it gave over 4 eV, HSE06's gap was always wider than the measured one, mostly an edge of absorption, by 1.0 eV on average.", "Coordinates of k are in the reciprocal axes of the conventional cell.", "The remaining notes are on the crystal's structure and ground state.", "In a wide-gap oxide of Ti, V, Nb, Ta, Mo or W, the gap in r²SCAN is typically 0 to 15% below the measured edge of absorption, by our tests."], "structure": {"cell": {"a": 9.47, "b": 11.601, "c": 5.021, "beta": 90.96}, "sites": [["Li", "4e", 0, 0.1607, 0.25], ["Nb", "4e", 0, 0.6622, 0.25], ["Nb", "8f", 0.237, 0.0908, 0.7494], ["O", "8f", 0.1154, 0.197, 0.6016], ["O", "8f", 0.1182, 0.3202, 0.074], ["O", "8f", 0.1311, 0.4363, 0.5779], ["O", "8f", 0.1469, 0.0493, 0.0656]], "relaxed_in": "r²SCAN", "starting_structure": "a guess, made by putting other elements into another crystal's structure, and relaxing or resizing it with learned potentials"}, "values": {"refractive_index_at_long_wavelengths": 2.24, "electronic_permittivity": 5.01, "refractive_index_at_589_nm": 2.31, "refractive_index_at_589_nm_by_polarisation": {"along b": 2.23, "at 43° from c": 2.3, "at 44° from a": 2.4}, "birefringence_at_long_wavelengths": 0.147, "birefringence_at_589_nm": 0.167, "abbe_number": 24, "onset_of_direct_absorption_at_1_per_μm_eV": 4.65, "onset_above_band_gap_eV": 0.28, "onset_of_direct_absorption_at_10_per_μm_eV": 4.84, "direct_absorption_at_589_nm_per_μm": 0, "efficiency_of_an_ideal_solar_cell_0.5_μm_thick_by_direct_absorption_percent": 0.0}, "ground_state": {"method": "r²SCAN", "program": "dft", "energy_above_hull_meV_per_atom": 0, "magnetic_order": "none"}, "notes_on_the_results": {"notes": ["Every transition is moved up by 1.00 eV, which makes the least direct gap 4.45 eV, as in HSE06. The band gap in HSE06 is 4.37 eV, and without phonons nothing is absorbed between the two.", "The transition across r²SCAN's least direct gap, at a point near k = (0.04, 0.06, −0.13), is weak: its Kane energy 2|p|²/m is 0.04 eV, as a mean over polarisations. The first transition at that point whose mean Kane energy is 1 eV or more lies 1.28 eV higher.", "Some polarisation reaches 1 per μm at 4.61 eV, and at 4.75 eV all of them do, a spread of 0.14 eV. The first polarisation lies along b and the last at 31° from c, 90° apart.", "Up to 11 eV, the mean ε₂, smoothed, has peaks of 9.2 at 6.2 eV and 5.2 at 10.3 eV."]}, "run_times": {"this_property": ["HSE06 single point with band energies (24 atoms, 24 k-points, bands at 3 k-points): 25 s on 16 vCPUs (AMD EPYC).", "r²SCAN single point with independent-particle optics, 2 runs (24 atoms, 64 k-points): 21 s (1 k-point for the optics, 66 empty bands) and 8.7 min (94 empty bands) on 4 vCPUs (AMD EPYC).", "Together these used 43 vCPU-minutes."]}}